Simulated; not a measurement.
{"formula": "Ba2Ni2In3", "space_group": "C2/m", "property": "plasma frequency and Fermi velocity", "method": {"name": "r²SCAN", "program": "The DFT code and BoltzTraP2 26.3.1", "known_error": "In our tests on 28 metals, its plasma frequencies missed the measured ones by 13% in the median and were mostly too high, most of all in the magnets Fe and FeSn, at 1.7 and 2.6 times the measured."}, "notes": ["BoltzTraP2 interpolated the bands from 2431 irreducible k-points. The sums over the Fermi surface are at 300 K, without spin–orbit coupling. The plasma frequency is Drude's, unscreened. All electrons are taken to have one mean free path λ, which isn't calculated. Correlations that make electrons heavier are left out."], "structure": {"cell": {"a": 11.989, "b": 4.4, "c": 8.098, "beta": 122.4}, "sites": [["Ba", "4i", 0.3656, 0, 0.2316], ["Ni", "4i", 0.3836, 0, 0.803], ["In", "2a", 0, 0, 0], ["In", "4i", 0.1546, 0, 0.4407]], "relaxed_in": "r²SCAN", "starting_structure": "a calculated one from the Alexandria database"}, "values": {"plasma_frequency_eV": 3.03, "rms_fermi_velocity_1e5_m_per_s": 3.86, "resistivity_times_mean_free_path_1e-16_ohm_m2": 22.9, "lowest_plasma_frequency_eV": 2.49, "highest_plasma_frequency_eV": 3.58, "resistivity_times_mean_free_path_along_best_axis_1e-16_ohm_m2": 17.6, "resistivity_times_mean_free_path_along_worst_axis_1e-16_ohm_m2": 30.1}, "ground_state": {"method": "r²SCAN", "program": "dft", "energy_above_hull_meV_per_atom": 147, "magnetic_order": "none"}, "notes_on_the_results": {"notes": ["The plasma frequency is 3.58 eV along b, 2.91 at 12° from the normal to the ab plane and 2.49 at 12° from a, with a root mean square of 3.03. On their own k-mesh, these sums have 0.61 states per eV and atom at the Fermi level.", "The resistivity times λ is 17.6 × 10⁻¹⁶ Ω m² along b, 24.3 at 14° from the normal to the ab plane and 30.1 at 14° from a, with a harmonic mean of 22.9."]}, "run_times": {"this_property": ["r²SCAN single point with band energies, 8 runs (7 atoms, 240 k-points): from 10 s (bands at 128 k-points) to 28 s (bands at 1,216 k-points) on 16 vCPUs (AMD EPYC), summing to 2.2 min.", "BoltzTraP2, band interpolation and Boltzmann transport, 4 runs (7 atoms, 5 bands): from 4 s (128 irreducible k-points) to 34 s (2,431 irreducible k-points) on 4 vCPUs (AMD EPYC), summing to 47 s.", "Together these used 39 vCPU-minutes."]}}